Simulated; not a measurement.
{"formula": "Na3La2YSe6", "space_group": "C2/m", "property": "spin–orbit splittings at the band edges", "method": {"name": "r²SCAN with spin–orbit coupling", "program": "dft", "known_error": "In our tests on 11 semiconductors with no atom heavier than tellurium, r²SCAN's split-off energies were typically 5% under the measured ones (in Carrier and Wei, arXiv:cond-mat/0403409), while its gaps are usually too narrow, and its spin splittings have had only one test against measurement (Sakano et al., arXiv:1205.3005)."}, "notes": ["The bands, and so the gap, were made self-consistent with spin–orbit coupling, with no atom moved.", "The crystal has an inversion, which with time reversal keeps every level twofold, so no band's spins are split.", "Coordinates of k are in the reciprocal axes of the conventional cell.", "The remaining notes are on the crystal's structure and ground state.", "The gap in r²SCAN+rVV10 is typically 20 to 30% too narrow, by our tests."], "values": {"r²SCAN_gap_without_the_coupling_eV": 2.41, "r²SCAN_gap_with_the_coupling_eV": 2.32, "valence_top_at": "Γ", "conduction_bottom_at": "zone-boundary point k = (1, 0, 0)", "valence_spin_splitting_meV": 0, "valence_spin_splitting_coefficient_α_eV_Å": 0, "conduction_spin_splitting_meV": 0, "conduction_spin_splitting_coefficient_α_eV_Å": 0}, "structure": {"cell": {"a": 18.441, "b": 4.269, "c": 8.456, "beta": 102.3}, "sites": [["Na", "2a", 0, 0, 0], ["Na", "4i", 0.3337, 0, 0.6672], ["La", "4i", 0.3352, 0, 0.171], ["Y", "2c", 0, 0, 0.5], ["Se", "4i", 0.16, 0, 0.5798], ["Se", "4i", 0.168, 0, 0.0796], ["Se", "4i", 0.5004, 0, 0.2673]], "relaxed_in": "r²SCAN+rVV10", "starting_structure": "a calculated one from the Alexandria database"}, "ground_state": {"method": "r²SCAN+rVV10", "program": "dft", "energy_above_hull_meV_per_atom": 8, "magnetic_order": "none"}, "notes_on_the_results": {"notes": ["Without the coupling, neither edge is a threefold level that lies clear of the other bands, so no split-off energy is given."]}, "run_times": {"this_property": ["r²SCAN single point, 2 runs (12 atoms): 13 s (36 k-points) and 25 s (135 k-points) on 4 vCPUs (Intel Xeon).", "r²SCAN single point with band energies, 2 runs (12 atoms, 36 k-points): 9 s (bands at 87 k-points) and 11 s (bands at 64 k-points) on 16 vCPUs (AMD EPYC).", "r²SCAN single point with band energies (12 atoms, 36 k-points, bands at 41 k-points): 42 s on 4 vCPUs (Intel Xeon).", "r²SCAN+SOC single point with band energies (12 atoms, 36 k-points, with a search for the band edges over many further k-points): 15 s on 16 vCPUs (AMD EPYC).", "Together these used 15 vCPU-minutes."]}}